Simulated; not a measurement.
{"formula": "Ca2Rh2Al", "space_group": "Immm", "property": "orbital make-up of the electronic states", "method": {"name": "r²SCAN, with Löwdin's projections of the states", "program": "our DFT code", "known_error": "In our tests on 61 crystals, our DFT code and VASP agreed within 0.05 eV on a centre and 1 point on a share nine times in ten, but another choice of orbitals often changes a share by 10 to 60% of itself, and typically moves a centre by 0.1 eV, or by 0.3 for an early metal's d and 0.7 for a metal's p."}, "notes": ["Our DFT code projects the states on free atoms' orbitals, made orthogonal by Löwdin's method, and our own script averages over energy, so counts and shares are approximate.", "A shell's centre is the mean energy of the middle 80% of its filled states, over all its element's atoms, and its marks are the means around their 10% and 90% points. Its count includes its share of the bonds, so a formally empty shell has one too.", "Energies are from the Fermi level, and states are counted down to −12 eV, or −17 for Al 3p. A shell may have gaps between its marks, so its centre is a mean and needn't be a level. Weight in a distant band can pull a mark far out, and the centre too.", "Densities of states are of both spins, and are converged to about 5%, except beside narrow peaks and in dips. Those at the Fermi level are averaged over about 0.1 eV, so beside a steep edge they take in its tail.", "The rest of the states lies in shells that aren't named, such as most elements' outer s, or in no orbital, as between the atoms. Most metals' empty p shells aren't projected on, so their neighbours' counts and shares take in part of that weight.", "The empty d shell of Ca is projected on for the shares, and not for the counts.", "The d shell of Ca is wide enough to take in part of the neighbours' states, so its weight at the Fermi level can be too high."], "values": {"filled_shells": {"Rh 4d": {"electrons_per_atom": 8.8, "centre_eV": -2.11, "lower_mark_eV": -3.3, "upper_mark_eV": -1.0}, "Al 3p": {"electrons_per_atom": 2.2, "centre_eV": -2.85, "lower_mark_eV": -4.0, "upper_mark_eV": -1.0}}, "states_at_the_fermi_level_per_eV_per_atom": 0.42, "mean_states_per_eV_per_atom_in_ranges_from_the_fermi_level": {"−1.5 to 0 eV": 0.67, "−0.3 to 0 eV": 0.41, "0 to 0.3 eV": 0.43, "0 to 1.5 eV": 0.47}, "shares_at_the_fermi_level_percent": {"Rh 4d": 34, "Ca 3d": 23, "Al 3p": 15, "the rest": 29}, "states_at_the_fermi_level_per_eV_per_atom_of_its_element": {"Ca 3d": 0.24, "Rh 4d": 0.36, "Al 3p": 0.31}}, "structure": {"cell": {"a": 3.901, "b": 5.837, "c": 8.974}, "sites": [["Ca", "4i", 0, 0, 0.2994], ["Rh", "4g", 0, 0.2583, 0], ["Al", "2b", 0, 0.5, 0.5]], "relaxed_in": "r²SCAN", "starting_structure": "a calculated one from the Alexandria database"}, "ground_state": {"method": "r²SCAN", "program": "our DFT code", "energy_above_hull_meV_per_atom": 5, "magnetic_order": "none"}, "notes_on_the_results": {"notes": ["Within 1.5 eV of the Fermi level the density of states, per eV and atom and averaged over about 0.1 eV, is highest (1.51) at the lower end of that range. Within 1.5 eV of the Fermi level it is lowest (0.38) at −0.35 eV."]}, "run_times": {"this_property": ["Our DFT code, r²SCAN single point with density of states, 2 runs (5 atoms, 11×11×11 k-mesh, 20×20×20 k-mesh for the density of states): 24 to 25 s each on 16 vCPUs (AMD EPYC).", "Of these, the runs added for the analysis of the shells (methods run: r²SCAN) used 6.7 vCPU-minutes.", "Of these, the runs added for the analysis of the Fermi level (methods run: r²SCAN) used 6.4 vCPU-minutes.", "A calculation may also rest on runs that weren't added for it."]}}